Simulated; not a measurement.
{"formula": "Tl2PbCuF6", "space_group": "P-1", "property": "magnetic ground state among collinear orders", "method": {"name": "r²SCAN", "program": "dft", "known_error": "On insulators without a U in our tests, it told rightly whether a magnet has a net moment or is an antiferromagnet in 124 of 135, missed measured ordered moments by 0.4 μB on average, and gave an order to 9 of 22 that really have none. Its competing phases and elements may have used any of our builds. Put on one zero, their energies agreed within 0.13 meV per atom in nine of ten, but about one magnetic run in fifty ended in another state."}, "notes": ["The moments are spins alone, and a site's is that within a sphere whose radius is about 0.4 of its atom's shortest bond.", "A label such as F1 counts that element's sites, in the structure's order.", "The values with spin–orbit coupling rest on a further run, with no atom moved and the spins started along c. All the others leave it out."], "caution": "Some of these results are doubtful; see the notes after them.", "structure": {"cell": {"a": 6.05, "b": 6.017, "c": 6.191, "alpha": 116.08, "beta": 118.27, "gamma": 90.14}, "sites": [["Tl", "2i", 0.2597, 0.7327, 0.5023], ["Pb", "1a", 0, 0, 0], ["Cu", "1e", 0.5, 0.5, 0], ["F", "2i", 0.2212, 0.6591, 0.9782], ["F", "2i", 0.3003, 0.293, 0.5025], ["F", "2i", 0.3261, 0.222, 0.9844]], "relaxed_in": "r²SCAN", "starting_structure": "a calculated one from the Alexandria database"}, "values": {"magnetic_order": "antiferromagnetic", "kind_of_order_is_decided_in_this_method": true, "net_moment_μB_per_formula_unit": 0.0, "site_moments_μB": {"Cu": [0.76, -0.76], "F1": [0.05, -0.05], "F3": [0.05, -0.05]}, "with_spin_orbit": {"sizes_of_spin_moments_μB": {"Cu": 0.75}}, "without_it_on_the_same_k_points": {"sizes_of_spin_moments_μB": {"Cu": 0.76}}, "list_of_orders": [{"order": "the ground state's order (spins opposed in none of the Cu–Cu pairs at 6.02 Å, all at 6.05 Å and all at 6.19 Å)", "energy_meV_per_magnetic_atom": -5.7}, {"order": "spins opposed in none of the Cu–Cu pairs at 6.02 Å, all at 6.05 Å and none at 6.19 Å", "energy_meV_per_magnetic_atom": -5.4}, {"order": "spins opposed in all of the Cu–Cu pairs at 6.02 Å, none at 6.05 Å and none at 6.19 Å", "energy_meV_per_magnetic_atom": -5.3}, {"order": "spins opposed in all of the Cu–Cu pairs at 6.02 Å, none at 6.05 Å and all at 6.19 Å", "energy_meV_per_magnetic_atom": -5.2}, {"order": "parallel spins", "energy_meV_per_magnetic_atom": 0}]}, "ground_state": {"method": "r²SCAN", "program": "dft", "energy_above_hull_meV_per_atom": 47}, "notes_on_the_results": {"notes": ["By their coarse meshes of k-points, the list's energies can be several meV off.", "Spins are parallel out to 6.02 Å, and opposed in all of the Cu–Cu pairs at 6.05 Å and in all at 6.19 Å. The spins form alternating (1 0 −1) layers, 5.1 Å apart. With its spins parallel, the net moment is 1.00 μB per formula unit, which counts the spin outside the spheres too.", "This is the lowest state found from nine collinear starts. The list's distances and energies, per Cu, are from rougher runs with fewer k-points, on the structure relaxed from parallel spins. With the two compared states relaxed and with the full k-points, this state lies 5.5 meV per Cu below parallel spins. The list leaves out further states, from −3.1 up.", "Without a U, the gap in r²SCAN of a compound with moments on an open d shell can be several times too narrow."]}}